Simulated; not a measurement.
{"formula": "Ba2AlRuO6", "space_group": "Fm-3m", "property": "magnetocrystalline anisotropy and orbital moments", "method": {"name": "r²SCAN with spin–orbit coupling, in the projected form, by second variation", "program": "dft", "known_error": "On insulators with first-row d³ or high-spin d⁵ ions in our tests, it missed the measured anisotropy by up to 0.35 meV per magnetic atom. On eight of those in the DFT code, second variation missed by up to 0.13 meV, which was half of that crystal's measured value, and gave the wrong sign for one with a tiny anisotropy. r²SCAN has no unique form for spins that can tilt. On 60 random magnets with small cells, in the DFT code but with older PAW data and coarser k-meshes, the spin–orbit part in its multicollinear form, which we trust less, differed from the projected form's by a median of 21%, and had the other sign for 6. In the projected form, second variation came within 10% of self-consistent runs for 56 of the 58 of those that had both."}, "notes": ["These values belong to the calculated collinear order, which may well not be the real one, and another order would have others.", "With 4d and 5d ions we have set three insulators against measurements, whose sizes are uncertain by a factor of two or three. For SrRu₂O₆ and NaOsO₃ r²SCAN gave the measured easy axis, but a smaller size, by up to about five times, or fifteen with canting left out. For (NH₄)₂ReF₆, with rubidium standing in for its ammonium, it gave about twice the size that a powder's susceptibility suggests, and the other sign.", "The anisotropy is for 0 K, and includes the dipolar energy. We haven't tested the orbital moments against measurements.", "The remaining notes are on the crystal's structure and ground state.", "r²SCAN can choose the wrong magnetic order, or give one to a crystal that really has none."], "caution": "Some of these results are doubtful; see the notes after them.", "structure": {"cell": {"a": 7.894}, "sites": [["Ba", "8c", 0.25, 0.25, 0.25], ["Al", "4a", 0, 0, 0], ["Ru", "4b", 0.5, 0.5, 0.5], ["O", "24e", 0.2485, 0, 0]], "relaxed_in": "r²SCAN", "starting_structure": "a calculated one from the Alexandria database"}, "values": {"anisotropy_constant_MJ_per_m3": 0.26, "anisotropy_energy_meV_per_magnetic_atom": 0.2, "easy_axis": "c", "direction_is_clear_of_the_known_error": false, "orbital_moments_μB": {"spins along c": {"Ru": -0.016, "O": 0.004}, "spins along a": {"Ru": -0.014, "O": 0.004}}}, "ground_state": {"method": "r²SCAN", "program": "dft", "energy_above_hull_meV_per_atom": 28, "magnetic_order": "antiferromagnetic"}, "notes_on_the_results": {"notes": ["In the calculated order, spins are opposed in 2/3 of the Ru–Ru pairs at 5.58 Å and in none at 7.89 Å. The real crystal's pattern can be another.", "Spin–orbit coupling is added to the collinear state by second variation. In r²SCAN the spin moments within atomic spheres are Ru ±1.49, O ±0.14 μB. Without spin–orbit coupling, and on a rough k-mesh, the gap is about 0.8 eV.", "The easy axis comes out as c. Spins at right angles to it, along a, cost 0.203 meV per magnetic atom more, so K = 0.264 MJ/m³. In our tests on insulators semilocal functionals have missed by as much as this K, so which direction is easiest is in some doubt. The order has less symmetry than the crystal, and this is for the domain whose spins are reversed by the shortest step along [011] and kept by that along [110].", "In meV per magnetic atom, the energy along a less that along c is made of +0.216 from spin–orbit coupling in second variation and −0.013 from the dipolar fields between the atoms (without a sample's shape). Half the change in each element's spin–orbit energy is Ba −0.009, Al +0.000, Ru +0.212, O +0.010. That splits what two elements cause together equally between them, and would add up to the first part if second order were exact.", "Orbital moments are means over a site's atoms, projected on orthogonalised (Löwdin) atomic orbitals, in second variation, and positive where parallel to the atom's spin.", "The dipolar part is summed over the spin density of the run without spin–orbit coupling. It leaves out each atom's field on itself, taking an atom to be all the points that lie nearest to it.", "In its projected form, r²SCAN sees the spin density only along the direction that is being tested, so a tilt of the spins away from that direction has no exchange field.", "The finest k-mesh has 512 points, with a smearing of 0.05 eV. The directions are compared by their free energies at that smearing. The PAW data and the cutoff, of 594 eV, are the defaults of the DFT code.", "The remaining notes are on the crystal's structure and ground state.", "The crystal lies 28 meV per atom above another structure of this formula, one from our own calculations in space group P-3m1.", "Without a U, the gap in r²SCAN of a compound with moments on an open d shell can be several times too narrow.", "The ground state leaves out spin–orbit coupling, which is strong on Ru, and can change or remove the moments, and with them the order and any gap."]}, "run_times": {"this_property": ["r²SCAN single point (20 atoms, 64 k-points, spin-polarised): 12 s on 4 vCPUs (Intel Xeon).", "NumPy and SciPy, dipolar sum over the spin density: 11 s on 4 vCPUs (Intel Xeon).", "r²SCAN single point with force-theorem magnetic anisotropy, continued from the converged state, 2 runs (20 atoms, 64 k-points, spin-polarised): 50 s and 2.1 min (512-point k-mesh for the non-self-consistent bands) on 4 vCPUs (Intel Xeon).", "Together these used 13 vCPU-minutes."]}}